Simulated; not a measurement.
{"formula": "Ca2Au3Sb", "space_group": "Pmm2", "property": "optical response and colour of a metal", "method": {"name": "r²SCAN", "program": "dft", "known_error": "In our tests on 21 metals, its reflectance near 633 nm missed the measured one by 4 percentage points in the median, but by 19 to 28 in copper, TiN and AuAl₂, and in an earlier test by 38 in VN."}, "notes": ["The spectrum is that of independent particles, without local fields or spin–orbit coupling. The free electrons' damping isn't calculated, but taken as 0.1 eV. The transitions between bands are smeared by 0.1 eV, and their lifetimes, which would smooth peaks and dips, are left out.", "A reflectance is a flat surface's at normal incidence, and the colour is that of its mirror reflection in daylight. They and ε are means over polarisations. The film is free-standing and has that mean ε, and the sunlight is AM1.5G. The sphere is far smaller than the wavelength, and a value for a range is a mean over photon energy. The dip is the lowest clear local minimum from 390 to 750 nm, and its place is only rough.", "r²SCAN puts the filled d bands of Au too high, so any transitions from them begin too low, in a true metal by some tenths of an eV.", "The lowest plasmon is taken as the first energy at which ε₁ rises through zero with an ε₂ under 2, or under 5 if that zero is sharp. The strongest peak of energy loss can lie far higher."], "values": {"unscreened_plasma_energy_of_free_electrons_eV": 5.05, "least_unscreened_plasma_energy_over_polarisations_eV": 4.52, "polarisation_of_plasmon_and_onset": "along a", "lowest_plasmon_eV": 2.1, "interband_onset_eV": null, "width_of_clear_window_above_plasmon_eV": 0.0, "reflectance_percent": {"450 nm": 43, "550 nm": 38, "633 nm": 50, "650 nm": 51}, "permittivity_at_633_nm": {"ε1": -0.07, "ε2": 14}, "dip_in_reflectance": {"wavelength_nm": 560, "reflectance_percent": 38}, "interband_ε2": {"0.5 eV": 18, "0.75 eV": 9.3, "1 eV": 8.8, "1.25 eV": 11, "1.5 eV": 12, "2 eV": 12, "3 eV": 11, "5 eV": 5.9}, "plasmonic_quality_−ε1/ε2_at_633_nm": 0.01, "colour_CIELAB": {"L*": 70, "a*": 7, "b*": -2, "C*": 8}, "sunlight_absorbed_by_an_opaque_piece_percent": 45, "daylight_through_a_10_nm_film_percent": 37, "width_of_hyperbolic_range_eV": 0.0, "absorption_of_a_small_sphere_in_water_um2_per_um3": {"400 to 700 nm": 20, "700 to 1350 nm": 9.0}, "mean_interband_ε2_from_800_to_2500_nm": 11}, "structure": {"cell": {"a": 3.555, "b": 4.639, "c": 8.463}, "sites": [["Ca", "1a", 0, 0, 0], ["Ca", "1b", 0, 0.5, 0.4511], ["Au", "1c", 0.5, 0, 0.3106], ["Au", "1c", 0.5, 0, 0.6337], ["Au", "1d", 0.5, 0.5, 0.1351], ["Sb", "1d", 0.5, 0.5, 0.8035]], "relaxed_in": "r²SCAN", "starting_structure": "a calculated one, made by putting other elements into a structure from the Materials Project or the Crystallography Open Database and relaxing it with the learned potential PET-OMat"}, "ground_state": {"method": "r²SCAN", "program": "dft", "energy_above_hull_meV_per_atom": 50, "magnetic_order": "none"}, "notes_on_the_results": {"notes": ["The free electrons' plasma energy is 5.05 eV (5.9 along a, 4.5 along b and 4.6 along c). The plasmon is given for light polarised along a, where the crystal conducts best. With the transitions between bands, the lowest plasmon lies at 2.10 eV, where that polarisation's ε₁ rises through zero and ε₂, with the free electrons' part, is 2.6. With such a loss a zero counts only if its width is under a fifth of its energy, and this one's width is 0.35 eV. By axis, the lowest plasmons are: 2.10 eV along a, none under 8 eV (a zero at 1.00 eV is too damped) along b and none under 8 eV (a zero at 1.10 eV is too damped) along c.", "Up to 8 eV, the mean ε₂ of the transitions between bands has local peaks of 14 at 1.9 eV and 14 at 2.5 eV. For light polarised along a, the ε₂ of the transitions between bands is already over 1 at 0.3 eV, the lowest energy that is looked at, so no onset is given. It is over 1 at the plasmon, so no clear window, in which it would stay under 1, opens there.", "At 633 nm, by axis, ε is −2.2 + 2.9i along a, 6.9 + 14i along b and −5.0 + 24i along c. Depending on the polarisation, it reflects 46% along a, 42% along b and 61% along c, a contrast of 18 points by the unrounded values.", "Between 0.5 and 5 eV, a small sphere of it in water absorbs with its most prominent peak at 1.91 eV, where its cross-section for each volume is 27 μm² per μm³ and ε is −2.8 + 3.1i for the polarisation that absorbs most. By 5 eV that cross-section has risen further, to 72. The sphere's plasmon needs ε₁ near −3.5 and a small ε₂.", "From 1.01 eV to 3.29 eV, ε₁ is negative for one polarisation and positive for another, and that is the widest of several such stretches. But to count as hyperbolic it has to be larger in size than ε₂ in both, and no such range is 0.05 eV wide. Within that stretch it comes nearest at 1.84 eV, where ε is −3.7 + 3.3i along a, 7.2 + 13i along b and 3.2 + 25i along c.", "The remaining notes are on the crystal's structure and ground state.", "Another structure of this formula, one from Alexandria in space group Fmmm, lies 10 meV per atom below the crystal."]}, "run_times": {"this_property": ["r²SCAN single point with independent-particle optics (6 atoms, 432 k-points, 216-point k-mesh for the optics, 98 bands, k·p interpolation between the k-points): 62 s on 4 vCPUs (AMD EPYC)."]}}